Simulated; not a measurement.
{"film": "amorphous In–Zn oxide (In:Zn = 1:5)", "atoms_in_a_cell": {"In": 12, "Zn": 60, "O": 78}, "method": "Plane-wave PAW calculations in our DFT code, on periodic amorphous cells of about 72 metal atoms, which a learned potential quenched and r²SCAN relaxed. The other methods are single points there, and the nuclei are at rest. DD-PBE0 has 1/ε∞ of exact exchange, and HISS is a double range-separated hybrid. DD-RSH-CAM has Thomas and Fermi's range here, counting the d shells, which isn't fitted to ε(q) as the published method's is. In the gaps that share is 0.253 and that range 1.29 Å⁻¹, while for ε∞ DD-PBE0's share is 1.11 over r²SCAN's ε∞ of the cell. The structures are from the one k-point (¼, ¼, ¼), and the levels and masses from a 2×2×2 mesh that includes Γ. Permittivities are by perturbation theory, with the field on a shifted 2×2×2 mesh. The middle of the smooth cutoff is at 540 eV, or 510 in the hybrids and 570 in TASK, and the ageing's trials were at 330.", "film's_making": "The film is modelled by 6 cubic, periodic and stoichiometric cells of 150 atoms, with no surface and no hydrogen of their own. A learned potential cooled each from a melt, at 30 K/ps from 1,900 to 700 K, at no pressure. Most compositions were cooled more slowly, but those like this one then tend to crystallise. 2 more of this film's cells were dropped for beginning to crystallise. r²SCAN relaxed the cells to zero pressure, though a cube keeps a shear stress of about 1 GPa, and aged them: it put a vacancy (neutral, and +2) or a proton at each O, or a hydride beside each metal atom, relaxed, undid that and relaxed again, and kept any form that was over 0.04 eV lower with no O–O or metal–metal bond. A wider search can still find lower ones. A sputtered or ALD film isn't made so, and its structure may differ.", "definitions": "The gap is from the highest filled level to the lowest empty one. The former is a localised tail state, so it isn't a Tauc gap. An edge's zero is the electrostatic potential within 0.5 Å of the O nuclei, less the free atom's, as a mean. It depends on the PAW datasets, so only changes between films in one method mean anything. Those aren't band offsets, since the zero moves with O's neighbours, as a core level does. The mass is the mean of three at the conduction band's minimum, with no carriers. The ions' part is harmonic and at fixed strain, and one soft mode can raise it greatly, so a film's is its cells' median. A metal atom is bonded to each O within 2.65 Å for In, 2.4 for Ga and 2.5 for Zn. The number of atoms that a state is spread over is the inverse of the sum of their shares' squares. Bragg strength is the mean of the three largest |⟨exp(ik·r)⟩|², and crystal-like atoms are counted by Steinhardt's q₆, each for the more ordered of the cations and the anions. A cell that passed 0.35 or 25% was dropped.", "known_errors": "In one cell of InGaZnO₄, Γ alone gave gaps within 0.05 eV (1.1%) of this mesh's in r²SCAN, TASK, HSE06, PBE0, DD-RSH-CAM and G₀W₀, and finer meshes raised r²SCAN's ε∞ by 0.4%. G₀W₀'s gap there, at Γ, was 21% wider from HSE06 than from r²SCAN. Before any ageing, eight cells of InGaZnO₄ that were three times as large had mean gaps at Γ 11 ± 4% narrower in r²SCAN and 7 ± 2% in HSE06 than eight of this size (with standard errors). So the gap isn't converged in size, probably since a larger cell holds a deeper tail state. In r²SCAN those cells were 1.3 ± 0.8% denser, and their mean bonds 0.1 to 0.2% longer. For ten cells drawn at random across the films, r²SCAN in VASP (at 600 eV, with its own PAW datasets) gave gaps at Γ 1.2 to 2.7% narrower than our DFT code's, and pressures of 0.8 to 1.1 GPa, which our DFT code's stiffnesses turn into 0.8 to 1.2% more volume. With harder datasets, at 750 eV and Γ alone, one of them had −0.6 GPa.", "lab_check": "Against measured films, r²SCAN's densities of InGaZnO₄, In₂O₃ and Ga₂O₃ were 2.3% off and the peaks of six bond lengths 0.9% (root mean squares), within our bars of 5 and 2%. Ten measured gaps, of eight compositions from In:Ga:Zn 1:0:1 to Ga₂O₃, were compared with the nearest of ours. On average HSE06's were 21% too narrow, which misses our bar of 15%, r²SCAN's 56%, TASK's 25% and those of G₀W₀ on r²SCAN 6%, while HISS's were 8% too wide, DD-PBE0's 9% and DD-RSH-CAM's 34%. A measured gap is an extrapolated onset, which leaves out the tail states that set these. HSE06's changes with composition were off by 18% of the measured changes (0.14 eV), within our bar of 50%. With no bar set, for InGaZnO₄ and Ga₂O₃ the root of DD-PBE0's ε∞ was 3 to 5% under the refractive index at 620 to 980 nm, and that ε∞ with the ions' part was 1 and 10% over the static permittivity. The masses and edges weren't checked.", "cell": 5, "structure_in_r²SCAN": {"cube's_side_Å": 12.1805, "positions_Å": ["In 0.994 8.576 5.256", "In 9.370 3.013 5.691", "In 7.889 10.504 3.606", "In 11.623 5.567 6.545", "In 9.329 0.022 7.537", "In 1.213 4.154 1.193", "In 0.546 2.628 4.485", "In 11.047 1.763 1.469", "In 2.862 0.950 5.710", "In 6.300 7.517 9.114", "In 12.089 11.466 5.972", "In 8.633 6.221 7.606", "Zn 0.778 6.893 11.520", "Zn 10.808 10.053 3.085", "Zn 2.660 1.750 2.039", "Zn 0.493 2.452 10.995", "Zn 2.845 10.176 7.364", "Zn 3.710 7.854 3.524", "Zn 2.970 6.673 1.287", "Zn 3.797 7.244 6.671", "Zn 10.236 4.472 11.834", "Zn 0.941 9.050 1.680", "Zn 11.423 0.054 9.858", "Zn 2.539 5.122 4.918", "Zn 10.528 4.404 3.155", "Zn 9.639 0.560 4.055", "Zn 1.042 8.348 8.619", "Zn 7.072 2.532 3.522", "Zn 4.572 1.805 8.678", "Zn 4.990 0.245 3.089", "Zn 4.917 10.557 9.290", "Zn 7.690 1.112 1.085", "Zn 7.035 7.349 2.169", "Zn 11.946 2.178 7.725", "Zn 7.709 4.455 1.525", "Zn 11.446 9.588 11.547", "Zn 3.318 4.290 10.794", "Zn 4.732 10.306 5.270", "Zn 11.056 9.869 8.339", "Zn 6.514 8.033 5.381", "Zn 0.154 4.821 9.527", "Zn 6.628 10.862 0.875", "Zn 4.654 3.492 5.671", "Zn 7.265 5.095 4.590", "Zn 4.656 4.690 2.744", "Zn 4.949 8.636 11.914", "Zn 9.023 9.116 0.918", "Zn 6.953 4.010 10.553", "Zn 2.348 3.299 7.615", "Zn 4.799 5.019 8.136", "Zn 5.360 5.750 12.105", "Zn 10.698 6.951 1.254", "Zn 9.578 2.413 9.582", "Zn 3.180 7.200 9.979", "Zn 6.899 10.280 7.319", "Zn 1.997 0.149 9.127", "Zn 9.367 11.845 11.604", "Zn 9.441 7.131 4.136", "Zn 3.668 10.141 1.727", "Zn 4.329 0.053 11.653", "Zn 1.906 11.261 3.606", "Zn 7.140 3.497 7.852", "Zn 0.676 6.308 3.281", "Zn 2.247 9.962 10.770", "Zn 1.160 11.987 0.265", "Zn 10.534 7.053 9.832", "Zn 8.540 9.425 9.682", "Zn 6.379 0.977 6.165", "Zn 8.142 6.686 11.474", "Zn 7.139 0.590 9.816", "Zn 9.781 9.033 6.118", "Zn 4.991 2.706 0.764", "O 2.909 1.249 7.800", "O 7.326 12.091 11.725", "O 4.868 10.514 0.261", "O 6.230 7.301 11.265", "O 4.117 8.202 1.579", "O 7.446 6.934 4.074", "O 0.566 4.046 7.755", "O 9.955 2.162 7.523", "O 2.190 8.323 6.989", "O 1.139 8.819 11.893", "O 11.527 8.691 9.694", "O 5.607 2.580 7.141", "O 11.607 11.572 11.636", "O 11.718 9.283 6.567", "O 10.864 6.354 3.083", "O 11.160 3.895 1.299", "O 0.996 4.260 3.302", "O 8.277 4.720 11.833", "O 3.930 10.798 3.556", "O 8.050 4.496 6.393", "O 0.491 1.342 6.105", "O 0.537 1.443 9.409", "O 3.327 5.951 3.275", "O 9.381 9.867 11.359", "O 11.400 11.711 7.996", "O 2.627 3.165 5.606", "O 7.626 2.538 9.493", "O 8.559 4.137 3.329", "O 1.817 10.830 1.661", "O 6.713 5.205 8.877", "O 8.716 7.165 1.065", "O 3.502 6.149 11.619", "O 2.090 11.144 5.807", "O 7.098 7.551 7.141", "O 1.428 4.122 11.224", "O 1.079 6.275 1.216", "O 3.339 3.574 1.585", "O 7.317 9.325 1.902", "O 6.818 12.076 2.545", "O 4.560 8.268 5.165", "O 9.435 9.103 4.208", "O 6.764 10.075 5.310", "O 6.752 2.697 1.626", "O 0.198 10.385 4.120", "O 2.495 11.933 11.026", "O 4.052 5.330 6.292", "O 1.654 10.343 8.897", "O 1.936 1.102 3.674", "O 10.608 5.699 8.418", "O 1.294 6.634 9.628", "O 5.765 3.892 4.155", "O 0.944 6.360 5.339", "O 6.650 9.626 9.219", "O 10.992 3.432 10.386", "O 1.649 8.160 3.303", "O 10.928 1.910 3.509", "O 8.020 1.603 4.918", "O 4.268 0.946 1.269", "O 5.215 3.872 11.428", "O 9.452 1.399 0.355", "O 0.875 1.781 0.759", "O 3.906 9.059 10.272", "O 9.541 11.458 2.607", "O 4.731 10.514 7.268", "O 7.240 0.069 7.645", "O 11.071 8.970 1.400", "O 11.015 6.327 11.583", "O 4.400 6.902 8.531", "O 5.127 0.331 9.847", "O 11.067 4.038 5.180", "O 4.867 0.926 4.946", "O 8.569 7.351 9.645", "O 3.696 3.657 8.990", "O 9.404 0.401 9.707", "O 9.093 9.918 7.791", "O 9.948 6.927 6.057", "O 6.099 5.666 1.711", "O 10.002 11.718 5.612"], "greatest_shear_stress_from_being_held_cubic_GPa": 2.4}, "network_in_r²SCAN": {"percent_of_atoms_by_their_number_of_bonds": {"In": {"4": 17, "5": 25, "6": 58}, "Zn": {"4": 87, "5": 13}, "O": {"3": 8, "4": 83, "5": 9}}, "bonds'_quartiles_Å": {"In–O": [2.112, 2.152, 2.23], "Zn–O": [1.957, 1.994, 2.039]}, "percent_of_linked_polyhedra_that_share": {"a corner": 86, "an edge": 14, "a face": 0}, "radius_of_a_cell's_widest_void_to_the_nuclei_Å": 2.4, "Bragg_strength": 0.35, "percent_of_crystal-like_atoms": 18, "mean_Bader_charges_e": {"In": 1.91, "Zn": 1.29, "O": -1.28}}, "edge_states_in_HSE06": {"highest_filled": {"atoms_that_it_is_spread_over": 26, "percent_on": {"In": 1, "Zn": 21, "O": 79}}, "lowest_empty": {"atoms_that_it_is_spread_over": 136, "percent_on": {"In": 13, "Zn": 41, "O": 46}}}, "warnings_on_these_values": ["permittivities: soft_polar_mode"], "values": {"gap, in eV": {"r²SCAN": 1.04, "TASK": 1.92, "HSE06": 2.18, "HISS": 3.08, "DD-PBE0": 2.9, "DD-RSH-CAM": 3.8, "G₀W₀ on r²SCAN": 2.55}, "valence edge against a reference at the O atoms, in eV": {"r²SCAN": -10.07, "TASK": -10.57, "HSE06": -10.94, "HISS": -11.95, "DD-PBE0": -11.37, "DD-RSH-CAM": -12.31}, "conduction edge against a reference at the O atoms, in eV": {"r²SCAN": -9.03, "TASK": -8.65, "HSE06": -8.76, "HISS": -8.87, "DD-PBE0": -8.47, "DD-RSH-CAM": -8.51}, "electron's effective mass, in m₀": {"r²SCAN": 0.194, "TASK": 0.256, "HSE06": 0.235}, "optical permittivity ε∞": {"r²SCAN": 4.55, "DD-PBE0": 3.99}, "ions' part of the static permittivity": {"r²SCAN": 9.2}, "density, in g/cm³": {"r²SCAN": 6.02}, "mean In–O bond, in Å": {"r²SCAN": 2.181}, "mean Zn–O bond, in Å": {"r²SCAN": 2.007}, "mean number of bonds of In": {"r²SCAN": 5.42}, "mean number of bonds of Zn": {"r²SCAN": 4.13}, "mean number of bonds of O": {"r²SCAN": 4.01}}, "ageing_in_r²SCAN": {"trials": 306, "of_which_lowered_the_cell": 0, "lower_forms_taken": 0, "each_cell's_fall_in_energy_eV": [0.0], "like_trials_afterwards_at_random_sites": 24, "falls_of_over_0.04_eV_in_those": []}, "note_on_the_runs": "A run of the ageing, or of its test, holds dozens to hundreds of relaxations, of which only the longest gives the steps and atoms below. A figure in a warning there is one run's.", "run_times": ["anneals by molecular dynamics, and relaxations with a learned potential, and not DFT, 3 runs (150 atoms): 100 to 1,081 s each on one shared H100.", "r²SCAN relaxation of the atoms and the volume, in our DFT code (150 atoms): 15 s on one H200.", "r²SCAN relaxations that age the cell, in our DFT code (151 atoms): 727 s on one H200.", "permittivities by perturbation theory, in r²SCAN and then DD-PBE0, in our DFT code (150 atoms): 121 s on one H200.", "single points in r²SCAN, TASK, HSE06, HISS, DD-PBE0, DD-RSH-CAM, with the search for lower states, in our DFT code (150 atoms): 128 s on one H200.", "G₀W₀ on r²SCAN, in our DFT code (150 atoms): 31 s on one H200.", "effective masses by perturbation theory, in r²SCAN, TASK and HSE06, in our DFT code (150 atoms): 18 s on one H200.", "r²SCAN relaxations that test the cell's ageing, in our DFT code (149 atoms): 65 s on one H200."]}